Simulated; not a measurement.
{"formula": "TaWO4", "space_group": "Cmmm", "property": "effective masses", "method": {"name": "r²SCAN+U without spin–orbit coupling or phonons, as the bare bands' conductivity masses, averaged over each edge's carriers at 300 K", "program": "The DFT code and BoltzTraP2 26.3.1", "known_error": "We have no test on magnets, whose masses depend strongly on the functional and the U."}, "notes": ["A carrier's mass is the harmonic mean over directions.", "The distance to the next band is the least at one k-point, among the states within 0.1 eV of the edge.", "Spin–orbit coupling on its heavy atoms can change the masses markedly.", "The moments are held in their order, which a real crystal may have lost at 300 K. Another order, even of nearly the same energy, can halve or double a heavy mass.", "Values are capped at 50 mₑ. A heavier mass is only rough, and the interpolation's noise can make it far too light.", "These masses can depend strongly on the U, and with the same U two codes differed by a quarter in one of our tests. Real carriers in such a crystal may hop as small polarons, which are left out.", "The remaining notes are on the crystal's structure and ground state.", "The gap in r²SCAN+U may be too narrow, but a U on Mo or W can also open a gap in a crystal that is really a metal.", "The magnetic orders were compared without spin–orbit coupling, which is strong on W, and can change which is lowest.", "r²SCAN+U can choose the wrong magnetic order, or give one to a crystal that really has none."], "caution": "The crystal's structure or ground state is in some doubt; see the notes after the results.", "values": {"electron_mass_mₑ": 0.84, "electron_masses_by_direction_mₑ": {"along b": 0.52, "along c": 0.6, "along a": "over 50"}, "electron_density_of_states_mass_mₑ": 2.5, "effective_density_of_conduction_states_at_300_K_per_cm3": 1e+20, "distance_to_the_next_conduction_band_of_its_spin_eV": 1.06, "hole_mass_mₑ": 1.8, "hole_masses_by_direction_mₑ": {"along b": 1.1, "along a": 2.2, "along c": 3.2}, "hole_density_of_states_mass_mₑ": 3.2, "effective_density_of_valence_states_at_300_K_per_cm3": 1.4e+20, "distance_to_the_next_valence_band_of_its_spin_eV": 0.2}, "structure": {"cell": {"a": 6.777, "b": 6.823, "c": 3.116}, "sites": [["Ta", "2a", 0, 0, 0], ["W", "2c", 0.5, 0, 0.5], ["O", "4g", 0.2887, 0, 0], ["O", "4j", 0, 0.1869, 0.5]], "relaxed_in": "r²SCAN+U (U = 3 eV on W)", "starting_structure": "a calculated one from the Alexandria database"}, "ground_state": {"method": "r²SCAN+U", "program": "dft", "energy_above_hull_meV_per_atom": 76, "magnetic_order": "antiferromagnetic"}, "notes_on_the_results": {"notes": ["Electrons: 0.52 mₑ along b, 0.60 along c and 75 along a, with a harmonic mean of 0.84. Their density-of-states mass, with all bands and valleys, is 2.53 mₑ. At the edge's own wavevector, the next band of its spin lies 1.22 eV higher. Among the states within 0.1 eV of the edge, that vertical distance falls to about 1.06 eV.", "The magnetic cell is twice as large as the crystal's primitive cell. That folds the bands, so the next band can be the same one, brought from another wavevector.", "The remaining notes are on the crystal's structure and ground state.", "Two compounds that might be among its lowest competing phases, W₈O₂₁ (from the Materials Project, space group Pbam, with 116 atoms in its primitive cell) and W₂₅O₇₃ (from the Materials Project, space group P2/c, with 196 atoms in its primitive cell), went uncalculated, so the energy above the hull may be too low.", "The lowest calculated mixture of competing phases rests on the fitted energy of W, with which that metal's compounds are usually off by 0.1 eV for each of its atoms, and seldom by over 0.3. Alloys and other metal-rich compounds of W are left out in r²SCAN+U, and one of them might lower the mixture.", "A U works against bonds between atoms of Mo or W, and favours moments in their place: in our tests with r²SCAN, it removed the pairs of MoO₂'s measured structure, and took the real La₂Mo₂O₇ from 9 to 67 meV per atom above the hull. Here such atoms have moments and lie near enough to bond, so those moments, the structure and any gap may be false, and the crystal may seem more stable than it is."]}, "run_times": {"this_property": ["r²SCAN+U single point with band energies, 5 runs (12 atoms, 288 k-points, spin-polarised): from 15 s (bands at 280 k-points) to 27 s (bands at 320 k-points) on 16 vCPUs (AMD EPYC), summing to 99 s.", "r²SCAN+U single point with band energies (12 atoms, 288 k-points, bands at 1 k-point, spin-polarised): 22 s on 4 vCPUs (AMD EPYC).", "BoltzTraP2, band interpolation and Boltzmann transport (12 atoms, 6 bands, 570 irreducible k-points): 7 s on 4 vCPUs (AMD EPYC).", "Together these used 28 vCPU-minutes."]}}